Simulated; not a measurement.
{"formula": "CaTiN2", "space_group": "Pmmn", "property": "shifts of the vibrations at Γ with pressure", "method": {"name": "harmonic modes at Γ, from force constants by perturbation theory in r²SCAN, in cells with 2% less and more volume, with the shape and atoms relaxed", "program": "The DFT code, with our own scripts for the modes and their slopes", "known_error": "In our tests on 14 insulators without moments, half of 62 measured slopes, all under 10 cm⁻¹ per GPa, were met within 0.4, and nine in ten within 1.1."}, "notes": ["A Grüneisen parameter is −d ln ν/d ln V, and a slope is that times the frequency over the bulk modulus, both at zero pressure and 0 K.", "In our tests, two codes' Grüneisen parameters differed by up to 0.15 for lines above 170 cm⁻¹, and mostly by up to 0.4 for those from 90 to 150, and none under 90 was compared. For a line near 90 cm⁻¹ that pressure softens fast, they were −5.9 and −4.4.", "Polar modes are taken at their transverse frequencies."], "structure": {"origin_choice": 2, "cell": {"a": 3.633, "b": 3.905, "c": 7.53}, "sites": [["Ca", "2a", 0.25, 0.25, 0.1503], ["Ti", "2a", 0.25, 0.25, 0.5926], ["N", "2a", 0.25, 0.25, 0.8362], ["N", "2b", 0.25, 0.75, 0.5248]], "relaxed_in": "r²SCAN", "starting_structure": "a measured one from the Crystallography Open Database"}, "values": {"highest_mode_slope_cm-1_per_GPa": 5.0, "highest_mode_gruneisen_parameter": 0.71, "least_gruneisen_parameter_of_modes_from_50_cm-1": -2.93, "modes": [{"frequency_cm-1": 121, "symmetry": "B3u", "allowed_in": "infrared", "gruneisen_parameter": 2.2, "slope_cm-1_per_GPa": 2.3, "kinetic_energy_and_motion": "Ca 64%, Ti 21%, N 15%"}, {"frequency_cm-1": 142, "symmetry": "B2u", "allowed_in": "infrared", "gruneisen_parameter": 4.2, "slope_cm-1_per_GPa": 4.9, "kinetic_energy_and_motion": "Ca 65%, N 18%, Ti 17%"}, {"frequency_cm-1": 146, "symmetry": "B2g", "allowed_in": "Raman", "gruneisen_parameter": 1.6, "slope_cm-1_per_GPa": 1.9, "kinetic_energy_and_motion": "Ca 98%"}, {"frequency_cm-1": 161, "symmetry": "B3g", "allowed_in": "Raman", "gruneisen_parameter": 2.8, "slope_cm-1_per_GPa": 3.8, "kinetic_energy_and_motion": "Ca 97%"}, {"frequency_cm-1": 206, "symmetry": "B3u", "allowed_in": "infrared", "gruneisen_parameter": -2.93, "slope_cm-1_per_GPa": -5.0, "kinetic_energy_and_motion": "N 96%"}, {"frequency_cm-1": 210, "symmetry": "B2g", "allowed_in": "Raman", "gruneisen_parameter": -0.09, "slope_cm-1_per_GPa": -0.2, "kinetic_energy_and_motion": "N 77%, Ti 23%"}, {"frequency_cm-1": 222, "symmetry": "B1u", "allowed_in": "infrared", "gruneisen_parameter": 2.79, "slope_cm-1_per_GPa": 5.1, "kinetic_energy_and_motion": "Ca 62%, N 24%"}, {"frequency_cm-1": 250, "symmetry": "B3g", "allowed_in": "Raman", "gruneisen_parameter": 2.23, "slope_cm-1_per_GPa": 4.6, "kinetic_energy_and_motion": "N 66%, Ti 34%"}, {"frequency_cm-1": 256, "symmetry": "Ag", "allowed_in": "Raman", "gruneisen_parameter": 1.69, "slope_cm-1_per_GPa": 3.6, "kinetic_energy_and_motion": "Ca 98%"}, {"frequency_cm-1": 286, "symmetry": "B2u", "allowed_in": "infrared", "gruneisen_parameter": 0.91, "slope_cm-1_per_GPa": 2.2, "kinetic_energy_and_motion": "N 82%, Ti 17%"}, {"frequency_cm-1": 332, "symmetry": "Ag", "allowed_in": "Raman", "gruneisen_parameter": 1.5, "slope_cm-1_per_GPa": 4.1, "kinetic_energy_and_motion": "N 67%, Ti 33%"}, {"frequency_cm-1": 346, "symmetry": "Ag", "allowed_in": "Raman", "gruneisen_parameter": 1.88, "slope_cm-1_per_GPa": 5.4, "kinetic_energy_and_motion": "N 52%, Ti 47%"}, {"frequency_cm-1": 359, "symmetry": "B3g", "allowed_in": "Raman", "gruneisen_parameter": 0.39, "slope_cm-1_per_GPa": 1.2, "kinetic_energy_and_motion": "Ti 64%, N 33%"}, {"frequency_cm-1": 364, "symmetry": "B2g", "allowed_in": "Raman", "gruneisen_parameter": 0.23, "slope_cm-1_per_GPa": 0.7, "kinetic_energy_and_motion": "Ti 72%, N 26%"}, {"frequency_cm-1": 456, "symmetry": "B3u", "allowed_in": "infrared", "gruneisen_parameter": 1.09, "slope_cm-1_per_GPa": 4.1, "kinetic_energy_and_motion": "N 64%, Ti 35%; stretches Ti–N"}, {"frequency_cm-1": 490, "symmetry": "B2u", "allowed_in": "infrared", "gruneisen_parameter": 2.13, "slope_cm-1_per_GPa": 8.6, "kinetic_energy_and_motion": "N 76%, Ti 24%; stretches Ti–N"}, {"frequency_cm-1": 577, "symmetry": "B1u", "allowed_in": "infrared", "gruneisen_parameter": 0.59, "slope_cm-1_per_GPa": 2.8, "kinetic_energy_and_motion": "N 67%, Ti 30%"}, {"frequency_cm-1": 676, "symmetry": "B2g", "allowed_in": "Raman", "gruneisen_parameter": 0.43, "slope_cm-1_per_GPa": 2.4, "kinetic_energy_and_motion": "N 97%; stretches Ti–N"}, {"frequency_cm-1": 703, "symmetry": "B3g", "allowed_in": "Raman", "gruneisen_parameter": 0.88, "slope_cm-1_per_GPa": 5.2, "kinetic_energy_and_motion": "N 99%; stretches Ti–N"}, {"frequency_cm-1": 707, "symmetry": "B1u", "allowed_in": "infrared", "gruneisen_parameter": 1.07, "slope_cm-1_per_GPa": 6.2, "kinetic_energy_and_motion": "N 85%; stretches Ti–N"}, {"frequency_cm-1": 844, "symmetry": "Ag", "allowed_in": "Raman", "gruneisen_parameter": 0.71, "slope_cm-1_per_GPa": 5.0, "kinetic_energy_and_motion": "N 81%, Ti 19%; stretches Ti–N"}], "bulk_modulus_GPa": 121, "percent_change_of_axes_for_1_percent_of_volume": {"a": 0.81, "b": -0.13, "c": 0.32}}, "ground_state": {"method": "r²SCAN", "program": "dft", "energy_above_hull_meV_per_atom": 0, "magnetic_order": "none"}, "notes_on_the_results": {"notes": ["A separate calculation of its harmonic spectrum, by frozen waves, found no imaginary mode at its own wavevectors.", "The remaining notes are on the crystal's structure and ground state.", "At its size, the gap in r²SCAN is typically 20 to 40% too narrow, by our tests, and can be under half the real one."]}, "run_times": {"this_property": ["r²SCAN relaxation in a fixed cell, 8 runs (8 atoms, 392 k-points): from 4 s (4 steps) to 10 s (5 steps) on 16 vCPUs (AMD EPYC), summing to 57 s.", "r²SCAN DFPT Γ-point phonons with their ground state, 3 runs (8 atoms, 216 k-points): 14 to 17 s each on 16 vCPUs (AMD EPYC), summing to 46 s.", "Together these used 27 vCPU-minutes."]}}